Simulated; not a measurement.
{"formula": "SrZn2N2", "space_group": "P-3m1", "property": "surface energy and band edges", "of": {"face": "(0 0 0 1)", "termination": "Zn, with N at 0.59 Å beneath it as cut"}, "method": {"name": "r²SCAN on a slab, with HSE06 for the band edges that are marked so", "program": "dft", "known_error": "In our tests on ten faces, ionisation energies were on average 0.4 eV off in HSE06 and 0.8 in r²SCAN, and up to 1.1 and 1.7 too low (MgO), and seven faces' affinities 0.3 and 0.4 eV off on average, and up to 0.9 and 1.2; the surface energy is untested."}, "notes": ["The cut breaks 18.6 Zn–N (2.19 Å) bonds per nm², for the two new faces together.", "The slab is bare and stoichiometric. A learned potential (PET-OMat) chose its cut and starting positions, from which r²SCAN relaxed it, with its middle held. A reconstruction may have been missed."], "caution": "The crystal's structure or ground state is in some doubt; see the notes after the results.", "structure": {"cell": {"a": 3.528, "c": 6.224}, "sites": [["Sr", "1a", 0, 0, 0], ["Zn", "2d", "1/3", "2/3", 0.3714], ["N", "2d", "1/3", "2/3", 0.7232]], "relaxed_in": "r²SCAN", "starting_structure": "a calculated one from the Materials Project", "slab": {"atoms": 20, "thickness_A": 24.9, "surface_cell": {"a": 3.53, "b": 3.53, "gamma": 120.0}}}, "values": {"surface_energy_J_per_m2": 1.07, "ionisation_energy_eV": 4.16, "electron_affinity_eV": 3.22, "ionisation_energy_hse06_eV": 4.41, "electron_affinity_hse06_eV": 2.75, "gap_at_face_eV": 0.94, "tensile_surface_stress_averaged_over_directions_N_per_m": 3.3, "outer_atoms_move_out_from_slab_middle_A": {"Zn": -0.07}}, "ground_state": {"method": "r²SCAN", "program": "dft", "energy_above_hull_meV_per_atom": 0, "magnetic_order": "none"}, "notes_on_the_results": {"notes": ["The remaining notes are on the crystal's structure and ground state.", "Learned potentials relaxed some other structures of this formula and put them higher, and DFT didn't calculate them, so one may still be lower.", "At its size, the gap in r²SCAN is typically 20 to 40% too narrow, by our tests, and can be under half the real one."]}, "run_times": {"this_property": ["The learned potential PET-OMat, first guess at the structure, which DFT may not use (5 atoms): 12 s on 4 vCPUs (Intel Xeon).", "The learned potential PET-OMat, screening and relaxations of candidate slabs, 3 runs (at most 128 atoms): from 21 s (1 face) to 3.4 min (12 faces) on 16 vCPUs (AMD EPYC), summing to 4.8 min.", "r²SCAN relaxation in a fixed cell, 2 runs (cell with vacuum): 11 s (15 atoms, 49 k-points, 3 steps) and 60 s (30 atoms, 28 k-points, 5 steps) on 4 vCPUs.", "r²SCAN relaxation in a fixed cell, 3 runs (cell with vacuum): from 7 s (20 atoms, 49 k-points, 3 steps) to 67 s (70 atoms, 16 k-points, 4 steps) on 16 vCPUs (Intel Xeon), summing to 1.7 min.", "r²SCAN relaxation in a fixed cell (50 atoms, 16 k-points, cell with vacuum, 6 steps): 5 s on one H100 GPU.", "r²SCAN single point, 9 runs: from 4 s (5 atoms, 384 k-points) to 91 s (50 atoms, 16 k-points, cell with vacuum) on 4 vCPUs, summing to 4.6 min.", "r²SCAN single point, 3 runs (cell with vacuum): from 15 s (40 atoms, 32 k-points) to 51 s (70 atoms, 16 k-points) on 16 vCPUs, summing to 84 s.", "r²SCAN single point with band energies, 3 runs (cell with vacuum): from 5 s (20 atoms, 64 k-points, bands at 19 k-points) to 1.7 min (70 atoms, 16 k-points, bands at 20 k-points) on 16 vCPUs, summing to 2.5 min.", "r²SCAN single point with band energies, 2 runs (5 atoms, bands at 1 k-point): 4 s (243 k-points) and 5 s (320 k-points) on 4 vCPUs (Intel Xeon).", "HSE06 single point, 4 runs: from 7 s (5 atoms, 243 k-points) to 2.1 min (50 atoms, 9 k-points, cell with vacuum) on 16 vCPUs (Intel Xeon), summing to 4.1 min.", "Together these used 4.3 vCPU-hours and 5 s of an H100.", "These runs were for 3 cuts of its faces together."]}}